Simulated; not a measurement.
{"material": "amorphous Sn₄₃In₂₈Zn₁₇Ga₁₂ oxide", "family": "amorphous oxide semiconductors", "design": {"base": "Sn", "second": "Zn", "second_percent": 17, "third": "In", "third_percent": 28, "fourth": "Ga", "fourth_percent": 12}, "nominal_atomic_percent": {"Ga": 4.56, "In": 10.65, "O": 61.98, "Sn": 16.35, "Zn": 6.46}, "method": "The learned potential PET-MAD-S 1.6 cooled 6 melts of about 99 atoms (starting temperature 3500 to 3800 K) at 76 to 84 K/ps, with its pressure corrected to DFT's, to 45% of their starting temperature, and then to 300 K in a few ps. r²SCAN+rVV10 then relaxed each glass's atoms and volume at 0 K. Springs kept the hot anions from pairing. So fast a quench leaves more disorder than a real glass has, and the composition may really crystallise or unmix. VASP then calculated the cells in r²SCAN+rVV10 at one k-point, without spin. A cell counts as relaxed if no force is over 0.15 eV/Å. A learned potential proposes how the ions follow a strain or a field, and directions in which it slides are pinned. That can leave one cell's modulus a fifth too high. The moduli are Voigt's averages, an upper bound. Neighbours are counted within 1.32 times the cation's usual distance to its three nearest anions, and their means are over the cations. The mean bond length averages each kind of bond's median. The formation energy is from the elements' crystals and molecules, whose runs had their own cutoff and k-meshes, with no correction. The electrons' responses are plain r²SCAN's. ε∞ is from our DFT code, by perturbation theory on a 3×3×3 mesh, with the cells as VASP had relaxed them. The ions' part of κ is VASP's, with Born charges from a finite field at one k-point. The spectrum is VASP's, of independent electrons on a 3×3×3 mesh, with the empty bands raised by HSE06's shift. Tauc's line is fitted where α is 30,000 to 200,000 per cm, and no gap is given where it ends well below the cells' lowest transitions. The index is at 633 nm, from our DFT code's ε∞, with that spectrum's dispersion.", "check_against_measurements": {"summary": "Against measurements on dense films and bulk glasses of oxides and oxynitrides, this method's mean error, and its root-mean-square error in a change, were: density 1% low and 5% (45 cases); Young's modulus 18% low and 21% (29 cases); index 1% high and 3% (34 cases); dielectric constant κ 3% low and 37% (76 cases); Tauc gap 13% low and 23% (31 cases, and 1 with no value). Over amorphous materials of all sorts, they were 1% high and 2% for 50 bond lengths, and 1% high and 13% for 53 coordination numbers. No formation energy or thermal conductivity was compared. Those cases had ε∞ from VASP's finite field at one k-point, so the index and κ with our DFT code's ε∞ haven't been compared with measurements.", "properties": {"density": {"bar": "met", "least_change_taken_as_resolved": "12%"}, "Young's modulus": {"bar": "missed, with an error in a change of 21% (23% among films), against a bar of 11% and 64% for predicting no change", "least_change_taken_as_resolved": "26%"}, "refractive index": {"bar": "missed, with an error in a change of 4.1% among films, against a bar of 3.5% and 19% for predicting no change", "least_change_taken_as_resolved": "7%"}, "dielectric constant κ": {"bar": "missed, with an error in a change of 37% (45% among films), against a bar of 15% and 90% for predicting no change", "least_change_taken_as_resolved": "57%"}, "mean bond length": {"bar": "missed, with an error in a change of 2.7% among films, against a bar of 2% and 22% for predicting no change", "least_change_taken_as_resolved": "4%"}, "mean coordination number": {"bar": "missed, with an error in a change of 13% (15% among films), against a bar of 10% and 69% for predicting no change", "least_change_taken_as_resolved": "17%"}}}, "density_g_per_cm3": {"mean": 6.388, "standard_error": 0.039, "cells": 6}, "youngs_modulus_gpa": {"mean": 113.229, "standard_error": 4.009, "cells": 6}, "refractive_index": {"mean": 2.136, "standard_error": 0.005, "cells": 4}, "static_dielectric_constant": {"mean": 15.772, "standard_error": 0.854, "cells": 4}, "mean_coordination": {"mean": 5.327, "standard_error": 0.034, "cells": 6}, "mean_bond_length_angstrom": {"mean": 2.063, "standard_error": 0.003, "cells": 6}, "formation_energy_ev_per_atom": {"mean": -1.76, "standard_error": 0.009, "cells": 6}, "reuss_lower_bound_on_youngs_modulus_gpa": 106.026, "neighbours": {"Ga": {"O": {"number": 4.704, "median_distance_angstrom": 1.9}}, "In": {"O": {"number": 5.381, "median_distance_angstrom": 2.144}}, "O": {"Ga": {"number": 0.345, "median_distance_angstrom": 1.9}, "In": {"number": 0.921, "median_distance_angstrom": 2.144}, "Sn": {"number": 1.516, "median_distance_angstrom": 2.06}, "Zn": {"number": 0.489, "median_distance_angstrom": 2.031}}, "Sn": {"O": {"number": 5.753, "median_distance_angstrom": 2.06}}, "Zn": {"O": {"number": 4.615, "median_distance_angstrom": 2.031}}}, "notes_on_the_results": {"remarks": ["HSE06's highest filled and lowest empty levels at Γ, which may be a defect's, lie 2.07, 2.12, 2.24, 2.29 eV apart in the cells. It puts the six levels on each side of the gap 1.16 eV further apart, on average, than r²SCAN does.", "No Tauc gap is given, since the fitted line ends below the cells' lowest transitions.", "The cells' own indices are 2.136, 2.144, 2.141, 2.123, and those cells' mean density is 6.445 g/cm³."]}, "run_times": ["r²SCAN response to a field in our DFT code, 4 runs (97 to 100 atoms): 27 to 39 s each on one H100."]}